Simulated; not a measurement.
{"film": "phosphosilicate glass with one P to eight Si", "guest": "Bi", "charge": "+1", "method": "Plane-wave PAW DFT in our DFT code, at Γ, in fixed periodic cells with one added atom of the guest. Many starts were proposed by a learned potential, and r²SCAN found every structure here, with a cutoff of 330 eV, coarse grids and a held total spin. Energies are single points at those structures, with a free spin and the program's search for lower electronic states, in r²SCAN, r²SCAN+rVV10 and PBEsol at 570 eV, and in HSE06 and DD-PBE0 at 510 eV. (The cutoffs are smooth, and the program's warnings quote their upper ends, 10% higher.) Another method may prefer another site, spin or path than r²SCAN's. DD-PBE0 is PBE0 with 1/ε∞ of exact exchange, here 0.46. A full shell with a wide gap was tested for a magnetic state only in r²SCAN. There is no spin–orbit coupling, and no thermal or zero-point term. A cell's highest filled and lowest empty Kohn–Sham levels are given where they lie at the guest, shifted for its images, which can put them outside the gap.", "cells": "The film is modelled by 5 periodic cells, with no surface, which were chosen from 12 for a low energy and a wide gap. Each was built from chosen groups, with no dangling bond, by Wooten, Winer and Weaire's bond switching on our own rough springs, at a chosen 2.2 g/cm³, so its chemistry is assumed, and a deposited film has more defects. The learned potential PET-MAD-S 1.6 then relaxed each, with or without a brief anneal, and kept whichever of 50 or more local disturbances lowered it, and r²SCAN+rVV10 relaxed it to zero stress. This record uses 3 of them.", "check_against_measurements": "r²SCAN's barrier of Cu⁺ is twice a tracer's 0.5 eV in a CVD glass with 4% P (Gupta et al., Appl. Phys. Lett., 1992), whose prefactor is too low for a hop in the bulk. In the method's main check, which it missed, singly charged ions' barriers in SiO₂ and As₂Se₃ were about a quarter too low.", "known_errors": "Cells' barriers scatter by a median 21% of their mean. A missed chain leaves a barrier too high, and a missed site too low. Searched twice as hard from another seed, 11 barriers under 2.8 eV moved by a mean of 7% (37% at worst). Higher ones are usually too high: 11 moved by a mean of 12% (39% at worst), mostly downwards. The RPA, at r²SCAN's structures, differed from 113 full shells' barriers by a mean of 4%, and VASP's r²SCAN from 14 barriers by 1%. In cells four times as large, 9 barriers at charge +1 moved by a mean of 1.4%, and 3 other saddles weren't found again. Real films have rarer and deeper traps, and other defects, than a few small cells do.", "film_alone": {"atoms_in_a_cell": {"Si": 32, "P": 4, "O": 74}, "density_g_per_cm3": 2.31, "r²SCAN_permittivity_at_Γ_as_a_median_of_three_cells": {"static": 4.0, "optical": 2.19}, "gap_at_Γ_eV": {"r²SCAN": 6.0, "r²SCAN+rVV10": 5.88, "PBEsol": 5.3, "HSE06": 7.1, "DD-PBE0": 10.04}}, "definitions": "A cell's barrier is the highest top on the lowest chain of hops found that takes the guest from its lowest site to a site at least 10 Å away, and counts from the lowest site. The search, in r²SCAN, pulled the guest from the low sites in many directions, ran elastic bands between some of them, converged the saddles that mattered, and relaxed to both sides of each. The other methods were run only at the first site and r²SCAN's one or two highest tops, so they can miss their own highest. It's that atom's own barrier, with no field and no other defect. The charge is the whole cell's, and the barrier has no correction for its images. The film's strain energy is that of its atoms as they stand, with the guest taken away, over the untouched film. Its lasting change compares the last site with the first, each emptied and relaxed. Two of the film's atoms count as bonded up to 0.33 Å over their covalent radii's sum, unless both are Si, Ge, B or P and they share two or more N, O or C neighbours. A bond is listed as broken or made only if their distance also changes by over 0.5 Å, and a metal's contacts with metals, Si or Ge aren't listed.", "this_charge's_mean_energy_over_the_stablest_at_mid-gap_eV": {"r²SCAN": 0.0, "HSE06": 0.0}, "mean_barrier_eV": {"r²SCAN": 1.5, "r²SCAN+rVV10": 1.5, "PBEsol": 1.37, "HSE06": 1.52, "DD-PBE0": 1.58}, "methods_spread_percent_of_r²SCAN's": 14, "methods_agree_on_the_cells'_order": true, "rates": {"about": "log₁₀ of the rate a second of such a move, from each method's mean barrier, with an assumed prefactor of 10¹³ a second, no field, and the film and the charge unchanged. An error of 0.2 eV is 1.5 powers of ten at 400 °C.", "100 °C": {"r²SCAN": -7.3, "r²SCAN+rVV10": -7.3, "PBEsol": -5.5, "HSE06": -7.5, "DD-PBE0": -8.3, "r²SCAN's_slowest_and_fastest_cells": [-11.1, -4.9]}, "400 °C": {"r²SCAN": 1.8, "r²SCAN+rVV10": 1.8, "PBEsol": 2.7, "HSE06": 1.6, "DD-PBE0": 1.2, "r²SCAN's_slowest_and_fastest_cells": [-0.3, 3.1]}}, "by_cell": {"cell 1": {"search": "164 pulls and 8 bands met 22 sites and 6 converged saddles, in 4,316 force calls, of which the last 3,684 gained little or nothing.", "barrier_eV": {"r²SCAN": 1.4, "r²SCAN+rVV10": 1.41, "PBEsol": 1.3, "HSE06": 1.41, "DD-PBE0": 1.47}, "r²SCAN": {"lowest_site": {"film's_bonds_changed": "none", "neighbours_Å": "O 2.26", "guest's_Bader_charge_e": 0.86, "cell's_moment_μB": 2.0, "guest's_Hirshfeld_moment_μB": 1.5, "highest_filled_level": {"over_the_film's_valence_edge_eV": 1.89, "share_on_the_guest": 0.67}, "lowest_empty_level": {"over_the_film's_valence_edge_eV": 3.63, "share_on_the_guest": 0.63}, "film's_strain_energy_eV": 0.45, "atoms_within_3.6_Å_of_the_guest_xyz": "O 0.86 2.04 -0.41; O -0.96 -2.41 1.00; O -1.50 -2.25 -1.47; O 2.13 0.45 2.27; O 2.70 -1.55 0.67; O -2.06 -0.55 2.42; O -0.80 -0.22 -3.12; O -3.35 0.37 0.21; P 0.72 2.89 -1.64; O -2.02 1.96 1.94; Si -2.94 0.63 1.77; O -0.20 2.29 -2.70; Si -1.43 -2.05 2.54"}, "highest_top": {"distance_from_the_lowest_site_Å": 7.3, "film's_bonds_changed_since_then": "none", "neighbours_Å": "O 2.49, O 2.54", "guest's_Bader_charge_e": 0.85, "cell's_moment_μB": 2.0, "guest's_Hirshfeld_moment_μB": 1.5, "highest_filled_level": {"over_the_film's_valence_edge_eV": 1.58, "share_on_the_guest": 0.64}, "lowest_empty_level": {"over_the_film's_valence_edge_eV": 3.27, "share_on_the_guest": 0.69}, "film's_strain_energy_eV": 0.83, "atoms_within_3.6_Å_of_the_guest_xyz": "O 1.78 1.40 -1.04; O -0.40 -1.93 1.61; O -2.11 -1.89 -0.30; O -1.96 -0.26 -2.36; O 0.53 3.04 0.37; O 2.27 1.48 1.54; Si 1.99 2.40 0.25; Si -1.19 -2.91 0.56; O 0.10 1.25 -3.01; O 1.46 -0.62 2.90; Si 1.56 0.98 2.92; O -2.72 0.33 2.20; Si 1.45 1.98 -2.55; O -0.05 -3.53 -0.42; Si -1.49 1.11 -3.04; Si 0.65 -2.02 2.87"}, "hops": [{"top_eV": 0.96, "neighbours_at_the_top_Å": "O 2.29", "next_site_eV": 0.35, "neighbours_there_Å": "O 2.36, O 2.73", "guest_moves_Å": 4.1, "film's_largest_move_Å": 1.3}, {"top_eV": 1.4, "neighbours_at_the_top_Å": "O 2.49, O 2.54", "next_site_eV": 0.36, "neighbours_there_Å": "O 2.25, O 2.69", "guest_moves_Å": 5.5, "film's_largest_move_Å": 1.3, "lesser_sites_passed": 1}, {"top_eV": 0.66, "neighbours_at_the_top_Å": "O 2.21, O 2.73", "next_site_eV": 0.43, "neighbours_there_Å": "O 2.31, O 2.69", "guest_moves_Å": 2.9, "film's_largest_move_Å": 0.4}], "film's_bonds_changed_at_the_end": "none", "lasting_change_in_the_film_eV": 0.0}}, "cell 2": {"search": "256 pulls and 4 bands met 29 sites and 8 converged saddles, in 6,222 force calls, of which the last 3,641 gained little or nothing.", "barrier_eV": {"r²SCAN": 1.78, "r²SCAN+rVV10": 1.79, "PBEsol": 1.64, "HSE06": 1.78, "DD-PBE0": 1.77}, "r²SCAN": {"lowest_site": {"film's_bonds_changed": "none", "neighbours_Å": "O 2.26, O 2.71", "guest's_Bader_charge_e": 0.84, "cell's_moment_μB": 2.0, "guest's_Hirshfeld_moment_μB": 1.61, "highest_filled_level": {"over_the_film's_valence_edge_eV": 1.5, "share_on_the_guest": 0.73}, "lowest_empty_level": {"over_the_film's_valence_edge_eV": 3.46, "share_on_the_guest": 0.7}, "film's_strain_energy_eV": 0.41, "atoms_within_3.6_Å_of_the_guest_xyz": "O 1.73 -1.38 0.47; O -2.60 0.74 -0.26; O -1.23 2.43 -1.61; O 0.37 2.85 1.59; P 1.56 -2.69 1.17; O 0.15 -2.80 1.80; Si -2.65 1.67 -1.61; O 2.66 1.76 1.64; O 0.88 -0.72 -3.41"}, "highest_top": {"distance_from_the_lowest_site_Å": 4.9, "film's_bonds_changed_since_then": "none", "neighbours_Å": "O 2.38, O 2.64, O 2.69", "guest's_Bader_charge_e": 0.86, "cell's_moment_μB": 2.0, "guest's_Hirshfeld_moment_μB": 1.56, "highest_filled_level": {"over_the_film's_valence_edge_eV": 1.57, "share_on_the_guest": 0.66}, "lowest_empty_level": {"over_the_film's_valence_edge_eV": 3.29, "share_on_the_guest": 0.7}, "film's_strain_energy_eV": 0.79, "atoms_within_3.6_Å_of_the_guest_xyz": "O 1.62 -1.37 1.07; O -0.21 0.95 -2.46; O -0.32 2.63 -0.44; O -1.65 -0.41 2.56; O 1.83 -2.26 -1.38; Si 2.71 -1.75 -0.14; Si -0.33 2.55 -2.07; Si 1.36 -1.97 2.60"}, "hops": [{"top_eV": 1.16, "neighbours_at_the_top_Å": "O 2.55", "next_site_eV": 0.84, "neighbours_there_Å": "O 2.44", "guest_moves_Å": 5.7, "film's_largest_move_Å": 0.2, "lesser_sites_passed": 1}, {"top_eV": 1.78, "neighbours_at_the_top_Å": "O 2.38, O 2.64, O 2.69", "next_site_eV": 0.86, "neighbours_there_Å": "O 2.54", "guest_moves_Å": 9.8, "film's_largest_move_Å": 0.2, "lesser_sites_passed": 3}, {"top_eV": 1.34, "top_is": "a site with next to no barrier beside it", "neighbours_at_the_top_Å": "O 2.57, O 2.62", "next_site_eV": 1.34, "neighbours_there_Å": "O 2.57, O 2.62", "guest_moves_Å": 1.8, "film's_largest_move_Å": 0.3}], "film's_bonds_changed_at_the_end": "none", "lasting_change_in_the_film_eV": 0.0}}, "cell 3": {"search": "208 pulls and 10 bands met 33 sites and 11 converged saddles, in 5,000 force calls, of which the last 3,677 gained little or nothing.", "barrier_eV": {"r²SCAN": 1.32, "r²SCAN+rVV10": 1.31, "PBEsol": 1.16, "HSE06": 1.36, "DD-PBE0": 1.5}, "r²SCAN": {"lowest_site": {"film's_bonds_changed": "none", "neighbours_Å": "O 2.27, O 2.57", "guest's_Bader_charge_e": 0.84, "cell's_moment_μB": 2.0, "guest's_Hirshfeld_moment_μB": 1.59, "highest_filled_level": {"over_the_film's_valence_edge_eV": 1.44, "share_on_the_guest": 0.74}, "lowest_empty_level": {"over_the_film's_valence_edge_eV": 3.51, "share_on_the_guest": 0.67}, "film's_strain_energy_eV": 0.62, "atoms_within_3.6_Å_of_the_guest_xyz": "O -0.60 -0.78 -2.04; O 0.64 1.16 2.21; O -1.07 2.73 1.00; P -1.28 -2.09 -2.25; O 1.32 2.05 -2.31; O -0.88 -3.06 -1.12; Si -0.15 2.59 2.28; Si 1.52 0.17 3.20"}, "highest_top": {"distance_from_the_lowest_site_Å": 8.5, "film's_bonds_changed_since_then": "none", "neighbours_Å": "O 2.39, O 2.45", "guest's_Bader_charge_e": 0.85, "cell's_moment_μB": 2.0, "guest's_Hirshfeld_moment_μB": 1.56, "highest_filled_level": {"over_the_film's_valence_edge_eV": 1.66, "share_on_the_guest": 0.65}, "lowest_empty_level": {"over_the_film's_valence_edge_eV": 3.45, "share_on_the_guest": 0.72}, "film's_strain_energy_eV": 0.86, "atoms_within_3.6_Å_of_the_guest_xyz": "O 0.39 -1.75 1.58; O -1.20 1.57 -1.45; O -2.29 -1.42 1.45; O 0.89 2.92 -0.42; O 2.85 1.20 0.12; Si -1.09 -2.49 1.69; O -2.15 -0.82 -2.23; Si -0.01 2.73 -1.77; O 2.91 -1.23 1.03; Si -2.54 0.77 -2.08; Si 1.97 -2.17 1.95"}, "hops": [{"top_eV": 1.17, "neighbours_at_the_top_Å": "O 2.27", "next_site_eV": 0.99, "neighbours_there_Å": "O 2.28, O 2.62", "guest_moves_Å": 6.5, "film's_largest_move_Å": 1.2, "lesser_sites_passed": 2}, {"top_eV": 1.27, "neighbours_at_the_top_Å": "O 2.19, O 2.67", "next_site_eV": 0.43, "neighbours_there_Å": "O 2.22, O 2.67", "guest_moves_Å": 3.3, "film's_largest_move_Å": 1.3, "lesser_sites_passed": 2}, {"top_eV": 1.32, "neighbours_at_the_top_Å": "O 2.39, O 2.45", "next_site_eV": 1.02, "neighbours_there_Å": "O 2.39", "guest_moves_Å": 4.3, "film's_largest_move_Å": 0.3, "lesser_sites_passed": 2}], "film's_bonds_changed_at_the_end": "none", "lasting_change_in_the_film_eV": 0.1}}}, "run_times": ["further relaxations at one charge, in r²SCAN at the searches' cutoff, in our DFT code, 3 runs (111 atoms): 117 to 145 s each on one H100.", "a stretch of the search for hops, in r²SCAN at the searches' cutoff, in our DFT code, 3 runs (111 atoms): 870 to 1,284 s each on one H100.", "bands that could complete a lower chain, in r²SCAN at the searches' cutoff, in our DFT code (111 atoms): 37 s on one H100.", "single points in r²SCAN, with the search for lower states, in our DFT code, 7 runs (110 to 111 atoms): 113 to 1,648 s each on 8 vCPUs (AMD EPYC 9755).", "single points in r²SCAN, then r²SCAN+rVV10, then PBEsol, with the search for lower states, in our DFT code, 7 runs (111 atoms): 411 to 785 s each on 8 vCPUs (AMD EPYC 9755).", "single points in HSE06, then DD-PBE0, with the search for lower states, in our DFT code, 7 runs (111 atoms): 24 to 46 s each on one H100.", "relaxations of the film with the guest taken out, in r²SCAN at the searches' cutoff, in our DFT code, 3 runs (110 atoms): 155 to 210 s each on 4 vCPUs (AMD EPYC 9755)."]}